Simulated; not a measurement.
{"formula": "Na2FeS2", "space_group": "Ibam", "property": "magnetic ground state among collinear orders", "method": {"name": "r²SCAN", "program": "dft", "known_error": "On insulators without a U in our tests, it told rightly whether a magnet has a net moment or is an antiferromagnet in 124 of 135, missed measured ordered moments by 0.4 μB on average, and gave an order to 9 of 22 that really have none. Its competing phases and elements may have used any of our builds. Put on one zero, their energies agreed within 0.13 meV per atom in nine of ten, but about one magnetic run in fifty ended in another state."}, "notes": ["The moments are spins alone, and a site's is that within a sphere whose radius is about 0.4 of its atom's shortest bond.", "r²SCAN puts the magnetic metals Cr, Fe and Co too low in energy beside many of their compounds, so this crystal's energy above the hull may be too high."], "caution": "Some of these results are doubtful; see the notes after them.", "structure": {"cell": {"a": 6.395, "b": 11.425, "c": 5.563}, "sites": [["Na", "8j", 0.1552, 0.3543, 0], ["Fe", "4a", 0, 0, 0.25], ["S", "8j", 0.2146, 0.1116, 0]], "relaxed_in": "r²SCAN", "starting_structure": "a calculated one from the Open Quantum Materials Database"}, "values": {"magnetic_order": "antiferromagnetic", "kind_of_order_is_decided_in_this_method": true, "net_moment_μB_per_formula_unit": 0.0, "site_moments_μB": {"Fe": [3.28, -3.28], "S": [0.15, -0.15]}, "list_of_orders": [{"order": "the ground state's order (spins opposed in none of the Fe–Fe pairs at 2.78 Å, all at 6.40 Å and half at 6.55 Å)", "energy_meV_per_magnetic_atom": -7.7}, {"order": "spins opposed in none of the Fe–Fe pairs at 2.78 Å, none at 6.40 Å and all at 6.55 Å", "energy_meV_per_magnetic_atom": -5.5}, {"order": "parallel spins", "energy_meV_per_magnetic_atom": 0}, {"order": "spins opposed in half of the Fe–Fe pairs at 2.78 Å, all at 6.40 Å and half at 6.55 Å", "energy_meV_per_magnetic_atom": 221}, {"order": "spins opposed in all of the Fe–Fe pairs at 2.78 Å, all at 6.40 Å and half at 6.55 Å", "energy_meV_per_magnetic_atom": 307}]}, "ground_state": {"method": "r²SCAN", "program": "dft", "energy_above_hull_meV_per_atom": 3}, "notes_on_the_results": {"notes": ["By their coarse meshes of k-points, the list's energies can be several meV off.", "Spins are parallel out to 5.56 Å, and opposed in all of the Fe–Fe pairs at 6.40 Å and in half at 6.55 Å. The spins form alternating (110) layers, 5.6 Å apart.", "This is the lowest state found from nine collinear starts. The list's distances and energies, per Fe, are from rougher runs with fewer k-points, on the structure relaxed from parallel spins. With the full k-points, and relaxed only where that promised a gain, this state lies 7.8 meV per Fe below parallel spins. Relaxing this order promised next to no gain, so its structure is the one to which the parallel start relaxed. The list leaves out further states, from +221 up.", "Without a U, the gap in r²SCAN of a compound with moments on an open d shell can be several times too narrow."]}}